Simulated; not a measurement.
{"what": "Modifying a surface, as before an etch: added S, on a rearranged form of bare C54-TiSi₂(001)", "coverage": "24 S atoms in the cell, which is 15.3 per nm², or 3 for each (1×1) cell of the unreconstructed face", "series": "The coverage changes, through 1, 6, 8, 12, 18 and 24 in the cell.", "method": "Plane-wave PAW DFT in our DFT code, with a smooth cutoff centred on 570 eV, a Γ-centred 3×3 mesh, a dipole correction, and Gaussian smearing of 0.2 eV, extrapolated to zero. Slabs and gases were relaxed in r²SCAN+rVV10. RPBE and rev-vdW-DF2 are single points on the r²SCAN+rVV10 structures and lattice, and of those only rev-vdW-DF2 has dispersion. The cell keeps the untreated lattice, so a modified layer can be strained. Energies have no zero-point, thermal or spin–orbit terms, and none is a barrier. Each slab's energy had a search for lower electronic states, spin-polarised ones included. Each gas is the lowest of a few shapes, in each functional's own lowest spin, which needn't be the measured ground state.", "starting_surface": "Ti₃₂Si₆₄, over 156.7 Å². The slab was cut from the bulk crystal, with 4 atomic layers. The lowest 2 are held at the bulk's places. This four-layer slab takes a slight (2×1) distortion, which is calculated and not a measured one. All that, and any count in its name, describes the surface as it was first made. A further search with nothing added, on learned potentials and then in DFT, found a rearranged form, which is the start here. Its energy against the first, in eV a cell, is -1.05 in r²SCAN+rVV10, -0.67 in RPBE and -0.69 in rev-vdW-DF2. Back bonds broken: 12 Si–Ti and 5 Si–Si. New ones: 1 Ti–Ti, 6 Si–Si and 7 Si–Ti. Atoms other than H, N, O, S and halogens that lie over 1.2 Å from the first places that they best match: 5 Si (up to 3.8 Å; 1 lifted, by up to 1.5) and 2 Ti (up to 3.9 Å). Its top, from which heights count, lies 1.5 Å above the first form's. A real surface needn't have this form.", "search": "Basin hopping with short anneals, on the learned potentials PET-MAD-XS and PET-MAD-S (1.6), which have no spin, tried 10,213 structures, with the added atoms on the surface, in its bonds and beneath it. From the lowest, 400 more were tried on another learned potential. The lowest from a search that began on the surface as it was first made was a start and a candidate too. The lowest structures at a neighbouring coverage (after a further search) and with other added elements were also tried here, first on a learned potential. The surface's own atoms could move, but none was added or lost. A structure didn't count if a molecule had come off, if two like added atoms had bonded, if one lay among the held atoms, or if it stood over 6 Å above the starting top. DFT calculated 22 of them and relaxed 13, with PET-MAD-S choosing the optimiser's steps. DFT ranked them without spin, apart from the few that had a search for lower states, and then tried 16 of the others again with spin. The lowest in this cell needn't be the real surface's form, nor one that it can reach.", "known_errors": "This surface's values haven't been checked against measurements. On elemental metals, r²SCAN+rVV10 overbound 14 measured adatoms by a mean 12% of their bonds (0.41 eV), and RPBE erred by 5%. Against nine measured enthalpies of reactions among main-group gases, the bare electronic energies were off by a mean 2% (0.16 eV) in r²SCAN+rVV10, 8% in RPBE, 5% in rev-vdW-DF2 and 2% in HSE06. Against four of tungsten's fluorides, which also lack spin–orbit coupling, r²SCAN+rVV10 overbound by a mean 7% (0.9 eV). Removal energies haven't been checked against measurements, and aren't etch rates. They can jump by several eV between coverages, with how well the hole heals. Of about 1,600 whose remaining atoms another calculation also reached, a fifth were over 10% lower with the rest in its lowest known form. RPBE's removal energies can be far below the others'. In one test each on Si, TiN and HfO₂, relaxing the slabs in RPBE at its own volume raised them by 1, 5 and 19% (up to 0.65 eV), which closed under a fifth of that difference. A second search, twice as hard and from another seed, ended over 0.05 eV a cell above or below the first in 3 of 78 plain overlayers, and in 33 of 76 rebuilt layers. Those 33 differed by a median 3% of the mean reaction energy (0.04 eV), and four by over 10%. On the same structures and one k-point, VASP differed from our DFT code by a mean 0.7% in both 173 reaction energies (0.01 eV) and 100 removal energies (0.03 eV). Lower structures can still have been missed. A rebuilt layer's shift of levels depends on the structure that its search ended in, which all the methods share. In 76 such layers a second search moved it by a mean 22% (0.24 eV) in r²SCAN+rVV10, and by up to 2 eV, with a change of sign. It moved 78 plain overlayers' shifts by a mean 4%, and seven of those by 0.05 to 0.5 eV.", "lowest_structure_in_r²SCAN+rVV10": "Back bonds broken in the cell: 55. Added atoms that lie beneath a neighbour: 9. Atoms other than H, N, O, S and halogens that lie over 1.2 Å from the starting places that they best match: 12 Si (up to 4.9 Å; 7 lifted by over 1.5 Å, and at most 4.0) and 2 Ti (up to 3.8 Å). With so many moved, another matching of the atoms could give far fewer broken and new bonds. New bonds among the surface's own atoms: 6 Si–Ti and 5 Si–Si. These changes count from a shifted, turned or mirrored copy of the starting surface, which is nearer to this structure. These changes count from the rearranged start. Of the back bonds of the surface as it was first made it breaks fewer (51), so some may only undo that rearrangement.", "reaction_energies_eV (negative is downhill)": [{"reaction": "1/2 S₂(g) → S(surface)", "mean_from_the_starting_surface": {"r²SCAN+rVV10": -2.08, "RPBE": -1.56, "rev-vdW-DF2": -2.03}, "methods_on_its_sign": "they agree", "mean_from_18_to_24_in_the_cell": {"r²SCAN+rVV10": -1.78, "RPBE": -1.27, "rev-vdW-DF2": -1.71}}, {"reaction": "S(g) → S(surface)", "mean_from_the_starting_surface": {"r²SCAN+rVV10": -4.51, "RPBE": -3.9, "rev-vdW-DF2": -4.5}, "methods_on_its_sign": "they agree"}, {"reaction": "H₂S(g) → S(surface) + H₂(g)", "mean_from_the_starting_surface": {"r²SCAN+rVV10": -1.26, "RPBE": -0.8, "rev-vdW-DF2": -1.27}, "methods_on_its_sign": "they agree"}], "taking_off_an_atom": {"about": "The energy to take one atom of the surface into the gas, alone or with ligands from within 5 Å. PET-MAD-S ranked up to 12 unlike atoms that have enough within that reach, mostly with only their own and the nearest others, and DFT relaxed what the easiest of those left behind. That had no further search, so each value is an upper bound on its reaction's energy in this cell. A lone atom was taken from a modified site. Bonds and moves are net changes, since a like atom can drop into the hole. Only these products were tried.", "from_this_surface": [{"leaves_as": "Ti(g)", "its_unpaired_electrons_in_r²SCAN+rVV10": 4, "energy_eV": {"r²SCAN+rVV10": 7.35, "RPBE": 6.96, "rev-vdW-DF2": 7.85}, "methods_on_the_sign": "they agree", "bonds_cut": {"Si–Ti": 4, "Ti–S": 3}, "net_bonds_gained_by_the_rest": {"Si–S": 1, "Si–Ti": -1}, "atoms_tried": 8, "largest_move_of_the_rest_Å": 0.5}, {"leaves_as": "SiS(g)", "its_unpaired_electrons_in_r²SCAN+rVV10": 0, "energy_eV": {"r²SCAN+rVV10": 3.2, "RPBE": 1.94, "rev-vdW-DF2": 2.98}, "methods_on_the_sign": "they agree", "bonds_cut": {"Si–Ti": 1, "Si–Si": 1, "Si–S": 3}, "net_bonds_gained_by_the_rest": {"Si–S": 2}, "its_ligands": "It had 1 of its 1 ligand already.", "atoms_tried": 10, "largest_move_of_the_rest_Å": 0.62}], "from_the_starting_surface": [{"leaves_as": "Ti(g)", "its_unpaired_electrons_in_r²SCAN+rVV10": 4, "energy_eV": {"r²SCAN+rVV10": 6.74, "RPBE": 6.46, "rev-vdW-DF2": 7.1}, "methods_on_the_sign": "they agree", "bonds_cut": {"Ti–Ti": 1, "Si–Ti": 6}, "atoms_tried": 8, "largest_move_of_the_rest_Å": 0.59}]}, "the_modified_layer": {"about": "All in r²SCAN+rVV10, as means over each group. For the surface's own atoms, two numbers are the values before and after the modification. Bonds are judged by distance. A back bond joins two of the starting surface's atoms, other than H and terminal groups, and counts as broken once it's 25% longer or another atom has gone into it. ICOHP (more negative for a stronger covalent bond, and not a bond energy) and the bond order ICOBI come from our DFT code's own, still provisional projection, and compare only between bonds of the same elements. Bader's charges are left out where their basins are in doubt. Löwdin's depend on the projection, and show only trends.", "added_atoms": [{"atoms": "8 S, bonded to 2 Si", "height_over_those_Å": 1.24, "Bader_charge_e": -1.33, "Löwdin_charge_e": -0.25, "S–Si": {"length_Å": 2.144, "range_Å": [2.11, 2.18], "ICOHP_eV": -6.4, "ICOBI": 0.9}}, {"atoms": "4 S, bonded to 2 Si and 1 Ti, with at least one of those over 0.6 Å above it", "height_over_those_Å": 0.1, "Bader_charge_e": -1.38, "Löwdin_charge_e": -0.24, "S–Si": {"length_Å": 2.174, "range_Å": [2.15, 2.2], "ICOHP_eV": -5.71, "ICOBI": 0.78}, "S–Ti": {"length_Å": 2.601, "range_Å": [2.55, 2.64], "ICOHP_eV": -2.17, "ICOBI": 0.35}}, {"atoms": "3 S, bonded to 1 Si and 3 Ti, with at least one of those over 0.6 Å above it", "height_over_those_Å": 0.45, "Bader_charge_e": -1.21, "Löwdin_charge_e": -0.25, "S–Ti": {"length_Å": 2.603, "range_Å": [2.42, 2.71], "ICOHP_eV": -2.01, "ICOBI": 0.37}, "S–Si": {"length_Å": 2.251, "range_Å": [2.17, 2.34], "ICOHP_eV": -5.22, "ICOBI": 0.72}}, {"atoms": "2 S, bonded to 1 Si and 1 Ti", "height_over_those_Å": 1.22, "Bader_charge_e": -1.21, "Löwdin_charge_e": -0.39, "S–Ti": {"length_Å": 2.427, "ICOHP_eV": -3.38, "ICOBI": 0.68}, "S–Si": {"length_Å": 2.1, "ICOHP_eV": -7.29, "ICOBI": 1.03}}, {"atoms": "2 S, bonded to 1 Si and 4 Ti", "height_over_those_Å": 0.68, "Bader_charge_e": -1.21, "Löwdin_charge_e": -0.22, "S–Ti": {"length_Å": 2.523, "range_Å": [2.43, 2.69], "ICOHP_eV": -2.28, "ICOBI": 0.39}, "S–Si": {"length_Å": 2.366, "ICOHP_eV": -3.42, "ICOBI": 0.45}}, {"atoms": "2 S, bonded to 4 Ti", "height_over_those_Å": 0.84, "Bader_charge_e": -1.19, "Löwdin_charge_e": -0.3, "S–Ti": {"length_Å": 2.408, "range_Å": [2.33, 2.47], "ICOHP_eV": -2.99, "ICOBI": 0.53}}, {"atoms": "2 S, bonded to 1 Si and 1 Ti, with at least one of those over 0.6 Å above it", "height_over_those_Å": 0.58, "Bader_charge_e": -1.23, "Löwdin_charge_e": -0.39, "S–Ti": {"length_Å": 2.517, "range_Å": [2.48, 2.56], "ICOHP_eV": -2.79, "ICOBI": 0.53}, "S–Si": {"length_Å": 2.055, "ICOHP_eV": -7.99, "ICOBI": 1.11}}, {"atoms": "1 S, bonded to 1 Si and 3 Ti", "height_over_those_Å": 0.8, "Bader_charge_e": -1.2, "Löwdin_charge_e": -0.23, "S–Ti": {"length_Å": 2.456, "range_Å": [2.38, 2.53], "ICOHP_eV": -2.59, "ICOBI": 0.46}, "S–Si": {"length_Å": 2.264, "ICOHP_eV": -4.52, "ICOBI": 0.61}}], "lowest_and_highest_added_atom_over_the_starting_top_Å": [-1.67, 3.64], "mean_distance_to_the_nearest_like_added_atom_Å": {"S": 3.24}, "the_surface's_atoms": [{"atoms": "3 Si, bonded to 1 S of the added atoms", "rise_Å": -0.04, "Bader_charge_e": [-0.64, -0.17], "change_of_Löwdin_charge_e": 0.12, "back_bonds_an_atom": {"before": 7.0, "kept": 5.0, "broken": 2.0, "new": {"Ti": 0.7, "Si": 0.7}}, "kept_back_bonds": {"to": "Si, Ti", "length_Å": [2.632, 2.623], "ICOHP_eV": [-2.09, -2.08], "ICOBI": [0.356, 0.349]}}, {"atoms": "2 Si, bonded to 2 S of the added atoms", "rise_Å": 1.02, "Bader_charge_e": [-0.47, 1.39], "change_of_Löwdin_charge_e": 0.61, "back_bonds_an_atom": {"before": 4.5, "kept": 1.5, "broken": 3.0, "new": {"Si": 0.5}}, "kept_back_bonds": {"to": "Si, Ti", "length_Å": [2.47, 2.453], "ICOHP_eV": [-4.03, -4.1], "ICOBI": [0.668, 0.671]}}, {"atoms": "1 lifted Si, bonded to 2 S of the added atoms", "rise_Å": 2.38, "Bader_charge_e": [-0.45, 1.53], "change_of_Löwdin_charge_e": 0.56, "back_bonds_an_atom": {"before": 4.0, "kept": 1.0, "broken": 3.0, "new": {"Si": 1.0}}, "kept_back_bonds": {"to": "Si", "length_Å": [2.585, 2.399], "ICOHP_eV": [-3.36, -4.92], "ICOBI": [0.559, 0.75]}}, {"atoms": "1 Si, bonded to 3 S of the added atoms", "rise_Å": 0.17, "Bader_charge_e": [-0.81, 1.36], "change_of_Löwdin_charge_e": 0.72, "back_bonds_an_atom": {"before": 5.0, "kept": 0.0, "broken": 5.0, "new": {"Ti": 1.0, "Si": 1.0}}}, {"atoms": "2 lifted Si, bonded to 3 S of the added atoms", "rise_Å": 3.77, "Bader_charge_e": [-0.62, 1.81], "change_of_Löwdin_charge_e": 0.7, "back_bonds_an_atom": {"before": 6.5, "kept": 0.5, "broken": 6.0, "new": {"Si": 0.5}}, "kept_back_bonds": {"to": "Si", "length_Å": [2.313, 2.365], "ICOHP_eV": [-5.46, -5.18], "ICOBI": [0.875, 0.778]}}, {"atoms": "4 lifted Si, bonded to 4 S of the added atoms", "rise_Å": 3.42, "Bader_charge_e": [-0.6, 2.7], "change_of_Löwdin_charge_e": 1.04, "back_bonds_an_atom": {"before": 5.2, "kept": 0.0, "broken": 5.2}}, {"atoms": "4 Ti, bonded to 1 S of the added atoms", "rise_Å": -0.02, "Bader_charge_e": [1.29, 1.34], "change_of_Löwdin_charge_e": 0.01, "back_bonds_an_atom": {"before": 9.2, "kept": 8.0, "broken": 1.2, "new": {"Si": 0.8}}, "kept_back_bonds": {"to": "Si", "length_Å": [2.712, 2.743], "ICOHP_eV": [-1.54, -1.49], "ICOBI": [0.288, 0.282]}}, {"atoms": "2 Ti, bonded to 2 S of the added atoms", "rise_Å": 0.14, "Bader_charge_e": [1.23, 1.35], "change_of_Löwdin_charge_e": 0.09, "back_bonds_an_atom": {"before": 10.5, "kept": 8.5, "broken": 2.0}, "kept_back_bonds": {"to": "Si, Ti", "length_Å": [2.704, 2.745], "ICOHP_eV": [-1.54, -1.47], "ICOBI": [0.294, 0.292]}}, {"atoms": "4 Ti, bonded to 3 S of the added atoms", "rise_Å": 0.12, "Bader_charge_e": [1.25, 1.43], "change_of_Löwdin_charge_e": 0.0, "back_bonds_an_atom": {"before": 6.8, "kept": 3.5, "broken": 3.2, "new": {"Si": 0.8}}, "kept_back_bonds": {"to": "Si", "length_Å": [2.622, 2.653], "ICOHP_eV": [-1.92, -1.91], "ICOBI": [0.402, 0.399]}}, {"atoms": "4 Ti, bonded to 4 S of the added atoms", "rise_Å": 0.06, "Bader_charge_e": [1.24, 1.51], "change_of_Löwdin_charge_e": 0.06, "back_bonds_an_atom": {"before": 6.8, "kept": 2.8, "broken": 4.0, "new": {"Si": 0.5}}, "kept_back_bonds": {"to": "Si, Ti", "length_Å": [2.609, 2.64], "ICOHP_eV": [-1.91, -1.94], "ICOBI": [0.412, 0.427]}}], "broken_back_bonds_in_the_cell": 55}, "levels_eV": {"work_function_before_and_after": {"r²SCAN+rVV10": [4.5, 5.02], "RPBE": [4.3, 4.84], "rev-vdW-DF2": [4.58, 5.1]}, "its_change": {"r²SCAN+rVV10": 0.52, "RPBE": 0.54, "rev-vdW-DF2": 0.51}}, "other_structures": {"others_that_r²SCAN+rVV10_relaxed_to_within_0.01_to_0.2_eV_a_cell": 2, "some_with_other_sites_or_bonds (which needn't be the next lowest)": [{"r²SCAN+rVV10_energy_above_this_one_eV_a_cell": 0.22, "added_atoms": "6 S bonded to 1 Si and 1 Ti; 4 S bonded to 1 Si and 2 Ti, with at least one of those over 0.6 Å above it; 4 S bonded to 1 Si and 3 Ti; 4 S bonded to 2 Si and 1 Ti, with at least one of those over 0.6 Å above it; 2 S bonded to 1 Si and 1 Ti, with at least one of those over 0.6 Å above it; 2 S bonded to 2 Si; 2 S bonded to 2 Si and 2 Ti. Broken bonds of the surface's own: 48. New ones: 11."}]}, "structure": {"about": "Relaxed in r²SCAN+rVV10, in Cartesian Å, and without its 48 deepest atoms.", "cell": [[12.547, 0.0, 0.0], [-1.763, 12.492, 0.0], [0.0, 0.0, 26.0]], "added": ["S 4.24 5.14 13.62", "S 3.11 1.93 13.50", "S 9.40 11.41 13.47", "S 8.60 8.15 13.41", "S 0.37 11.15 13.33", "S 7.77 4.79 13.25", "S -0.21 3.82 11.37", "S 5.05 10.05 11.31", "S 6.34 6.85 11.22", "S 0.82 0.69 11.18", "S 5.20 3.48 11.00", "S 10.55 9.76 10.92", "S 2.62 12.43 10.92", "S 9.11 0.30 10.85", "S 1.99 6.62 10.83", "S 9.94 6.17 10.82", "S 7.26 4.77 8.82", "S 0.06 11.14 8.81", "S 10.03 2.92 8.66", "S 4.76 12.28 8.65", "S 2.93 9.14 8.64", "S -0.50 5.39 8.56", "S 11.37 0.10 8.32", "S 4.16 6.27 8.31"], "others": ["Si 5.90 5.05 12.31", "Si 3.42 3.65 12.28", "Si -1.43 11.37 12.24", "Si 8.71 9.86 12.12", "Si 2.77 0.32 12.11", "Si 8.33 6.50 12.06", "Si 1.74 4.53 10.86", "Si 7.01 10.73 10.69", "Si 4.91 8.92 9.49", "Si -0.38 3.17 9.30", "Si 2.17 3.48 8.76", "Ti 6.46 7.00 8.64", "Ti 1.14 1.00 8.57", "Si 3.70 1.78 8.53", "Si 6.98 9.74 8.50", "Si 8.84 8.18 8.49", "Ti 9.47 5.46 8.49", "Ti 2.30 11.72 8.48", "Ti 8.81 0.68 8.47", "Ti 1.54 6.88 8.46", "Ti 10.38 10.26 8.43", "Ti 5.02 3.97 8.43", "Si 6.59 1.99 8.16", "Si -0.48 8.36 8.06", "Ti 10.79 1.61 6.41", "Ti 3.64 7.82 6.41", "Si 8.94 6.83 6.39", "Ti 0.04 10.94 6.37", "Si 3.53 0.56 6.36", "Ti 7.17 4.75 6.35", "Ti -0.87 6.22 6.32", "Si 5.43 9.84 6.30", "Ti 2.71 3.13 6.29", "Ti 4.53 12.46 6.29", "Si 8.12 1.96 6.26", "Si 7.26 11.93 6.26", "Si 2.79 10.45 6.26", "Si 1.86 5.67 6.25", "Ti 8.12 9.39 6.25", "Si 4.45 5.18 6.25", "Si 5.36 2.62 6.25", "Si 9.85 11.44 6.25", "Si 1.00 8.26 6.24", "Si 10.73 8.87 6.24", "Si 9.92 4.22 6.24", "Si -0.06 3.60 6.19", "Si 6.34 7.31 6.15", "Si 0.99 1.03 6.12"]}, "run_times": ["r²SCAN+rVV10 relaxation of the starting surface in our DFT code, with other functionals' single points, 2 runs (96 atoms): 1,681 to 2,673 s each on 16 vCPUs (AMD EPYC, Intel Xeon).", "r²SCAN+rVV10 relaxations of a gas in our DFT code, with other functionals' single points, 6 runs (1 to 3 atoms): 29 to 671 s each on 8 vCPUs (AMD EPYC).", "r²SCAN+rVV10 relaxations with the treatment undone, in our DFT code (96 atoms): 329 s on 32 vCPUs (AMD EPYC).", "r²SCAN+rVV10 relaxations of the surfaces that products leave behind, in our DFT code, with other functionals' single points, 2 runs (95 to 118 atoms): 2,863 to 4,772 s each on 32 vCPUs (AMD EPYC, Intel Xeon).", "basin hopping on the learned potentials PET-MAD-XS and PET-MAD-S (1.6), 4 runs (120 atoms): 2,886 to 3,618 s each on 16 vCPUs (AMD EPYC, Intel Xeon).", "random changes to structures, with no calculation, 2 runs: 6 to 7 s each on 4 vCPUs (AMD EPYC, Intel Xeon).", "relaxations with a learned potential, and not DFT, 4 runs (120 atoms): 2 to 25 s each on one shared H100.", "r²SCAN+rVV10 relaxations of a coverage's candidates in our DFT code, with other functionals' single points, 2 runs (120 atoms): 5,972 to 12,009 s each on 32 vCPUs (AMD EPYC, Intel Xeon)."]}